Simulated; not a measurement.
{"formula": "K3PaSn2O6", "space_group": "P-3m1", "property": "relaxed structure and formation energy", "method": {"name": "r²SCAN", "program": "dft", "known_error": "On compounds of Pa to Cm in our tests, with or without rVV10, it missed over 50 measured formation enthalpies by 0.07 to 0.08 eV per atom and 147 volumes by 2.2% on average. Its competing phases and elements may have used any of our builds. Put on one zero, their energies agreed within 0.13 meV per atom in nine of ten, but about one magnetic run in fifty ended in another state."}, "notes": ["A learned potential took the relaxation's first steps, and DFT finished it. No distortion of lower symmetry was looked for, except any that an order of spins or orbitals brings, so the crystal may be unstable against one.", "The values with spin–orbit coupling rest on a further run, with no atom moved. All the others leave it out. With Pa to Cm we haven't tested the coupling's effect on the formation energy against measurement, and it can differ much between functionals and between programs.", "The hull is built from a list of measured and predicted phases of these elements, in the same method. Most of those were relaxed by a learned potential and then loosely by DFT, which in a few left the potential's cell as it was.", "In our tests the cohesive energies of Th to Cm missed by up to 1 eV per atom.", "A label such as K1 counts that element's sites, in the structure's order.", "Our list of phases has no other structure of this formula, so none was compared.", "Few compounds of Pa have been made, so a missing competing phase is likelier than usual.", "Protactinium has no stable isotope, so this crystal is radioactive.", "Where empty 5f levels set the gap, that in r²SCAN can be far narrower than a hybrid functional's, and we haven't tested it against measurement."], "values": {"formation_energy_eV_per_atom": -2.35, "energy_above_hull_meV_per_atom": 0, "cohesive_energy_eV_per_atom": 5.06, "band_gap_eV": 2.73, "gap_is_direct": false, "least_direct_gap_eV": 2.83, "density_g_per_cm3": 4.95, "volume_Å3_per_atom": 19.05, "magnetic_order": "none", "formation_energy_with_spin_orbit_eV_per_atom": -2.356, "band_gap_with_spin_orbit_eV": 2.67, "least_direct_gap_with_spin_orbit_eV": 2.76, "dimensions_of_bonding": 3, "is_polar": false, "nearest_neighbours_Å": {"Sn–O": 2.05, "Pa–O": 2.18, "K–O": 2.9}, "neighbours": {"K1": "6 O at 2.91 Å", "K2": "9 O (3 at 2.90 and 6 at 3.04 Å)", "Pa": "6 O at 2.18 Å [PaO₆ octahedron]", "Sn": "3 O at 2.05 Å [SnO₃ trigonal pyramid]", "O": "1 Sn at 2.05 Å, 1 Pa at 2.18 Å and 4 K (1 at 2.90, 1 at 2.91 and 2 at 3.04 Å)"}, "shortest_distances_of_other_pairs_Å": {"K–Sn": 3.42, "K–Pa": 3.59}, "lowest_mixture_of_other_formulas": [{"formula": "K2Sn2O3", "space_group": "I2_13", "share_of_atoms": 0.583, "formation_energy_eV_per_atom": -1.591, "structure_is_from": "the Materials Project"}, {"formula": "KPaO3", "space_group": "Pm-3m", "share_of_atoms": 0.417, "formation_energy_eV_per_atom": -3.368, "structure_is_from": "the Materials Project"}], "energy_above_that_mixture_meV_per_atom": -19}, "structure": {"cell": {"a": 6.061, "c": 7.185}, "sites": [["K", "1a", 0, 0, 0], ["K", "2d", "1/3", "2/3", 0.3545], ["Pa", "1b", 0, 0, 0.5], ["Sn", "2d", "1/3", "2/3", 0.8302], ["O", "6i", 0.1681, 0.8319, 0.6773]], "relaxed_in": "r²SCAN", "before_relaxation": {"source": "a calculated one from the Alexandria database", "space_group": "P-3m1", "cell": {"a": 6.145, "c": 7.276}, "sites": [["K", "1a", 0, 0, 0], ["K", "2d", "1/3", "2/3", 0.3523], ["Pa", "1b", 0, 0, 0.5], ["Sn", "2d", "1/3", "2/3", 0.8268], ["O", "6i", 0.1668, 0.8332, 0.6761]]}}, "notes_on_the_results": {"notes": ["Through its 6 O, Pa shares corners with 6 Sn. Through its 3 O, Sn shares corners with 3 Pa. That count leaves out K.", "The formation energy is relative to bcc K, tetragonal Pa, grey Sn and O₂ molecules.", "The relaxed crystal is itself among the listed phases, one from Alexandria.", "No moments survive from a start with parallel spins.", "The band gap is indirect, from Γ to H. The least direct gap lies at Γ."]}, "run_times": {"relaxation_and_ground_state": ["The learned potential PET-MAD, first guess at the structure, which DFT may not use (12 atoms): 10 s on 4 vCPUs (AMD EPYC).", "r²SCAN single point, 3 runs (12 atoms): from 8 s (36 k-points) to 17 s (4×4×4 k-mesh, spin-polarised) on 4 vCPUs (Intel Xeon), summing to 39 s.", "r²SCAN relaxation (12 atoms, 4×4×4 k-mesh, 5 steps): 18 s on 4 vCPUs (Intel Xeon).", "r²SCAN single point with band energies, 2 runs (12 atoms, 4×4×4 k-mesh): 12 s (bands at 11 k-points) and 16 s (bands at 39 k-points) on 4 vCPUs (Intel Xeon).", "r²SCAN+SOC single point with band energies (12 atoms, 36 k-points, bands at 10 k-points): 7 s on 16 vCPUs (AMD EPYC).", "Together these used 8.2 vCPU-minutes."]}}